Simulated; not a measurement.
{"formula": "ZnScInF6", "space_group": "P312", "property": "elastic stiffness", "method": {"name": "r²SCAN, from the stresses under strains of about 1% with the atoms relaxed, at 0 K", "program": "dft", "known_error": "In our tests of r²SCAN on semiconductors and insulators without moments, the bulk modulus was typically 6% from the measured one (167 crystals), and the shear modulus 4%, mostly too high (57)."}, "notes": ["The constants are the independent ones, in Voigt's notation, with x along a and y in the plane of a and b.", "The first three moduli are a polycrystal's, as Hill's means of Reuss's and Voigt's bounds, and they give the sound speeds and the Debye temperature. The hydrostatic bulk modulus is a single crystal's, in the limit of zero pressure. The minimum conductivity is Cahill's estimate of what vibrations alone would carry in the same solid fully disordered, at high temperature, and isn't the crystal's.", "An elastically stable crystal can still have unstable vibrations.", "The remaining notes are on the crystal's structure and ground state.", "The gap of a halide in r²SCAN is typically 25 to 35% too narrow, by our tests."], "structure": {"cell": {"a": 5.464, "c": 5.86}, "sites": [["Zn", "1a", 0, 0, 0], ["Sc", "1c", "1/3", "2/3", 0], ["In", "1f", "2/3", "1/3", 0.5], ["F", "6l", 0.0497, 0.3352, 0.811]], "relaxed_in": "r²SCAN", "starting_structure": "a calculated one from the Alexandria database"}, "values": {"bulk_modulus_GPa": 36.2, "shear_modulus_GPa": 11.6, "young_modulus_GPa": 31.4, "poisson_ratio": 0.36, "elastically_stable": true, "elastic_constants_GPa": {"C11": 74.7, "C12": 45.1, "C13": 24.7, "C33": 32.7, "C44": 9.5, "C15": 3.6}, "density_g_per_cm3": 3.72, "hydrostatic_bulk_modulus_GPa": 31.2, "bulk_modulus_bounds_GPa": [31.2, 41.2], "shear_modulus_bounds_GPa": [10.6, 12.6], "universal_anisotropy_index": 1.3, "bulk_over_shear_modulus": 3.12, "young_moduli_along_x_y_z_GPa": [40.5, 40.5, 22.5], "linear_compressibilities_along_x_y_z_per_TPa": [2.97, 2.97, 26.1], "longitudinal_sound_speed_km_per_s": 3.73, "transverse_sound_speed_km_per_s": 1.77, "mean_sound_speed_km_per_s": 1.99, "debye_temperature_K": 231, "minimum_lattice_thermal_conductivity_W_per_m_K": 0.62}, "ground_state": {"method": "r²SCAN", "program": "dft", "energy_above_hull_meV_per_atom": 67, "magnetic_order": "none"}, "run_times": {"this_property": ["r²SCAN relaxation in a fixed cell for the elastic constants, 4 runs (9 atoms, 150 k-points): from 12 s (4 steps) to 14 s (5 steps) on 16 vCPUs (AMD EPYC), summing to 51 s.", "r²SCAN relaxation in a fixed cell for the elastic constants (9 atoms, 150 k-points, 1 step): 11 s on 4 vCPUs (AMD EPYC).", "Together these used 14 vCPU-minutes."]}}